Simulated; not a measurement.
{"formula": "Ag3In2SbSe6", "space_group": "P-3m1", "property": "plasma frequency and Fermi velocity", "method": {"name": "r²SCAN", "program": "The DFT code and BoltzTraP2 26.3.1", "known_error": "In our tests on 28 metals, its plasma frequencies missed the measured ones by 13% in the median and were mostly too high, most of all in the magnets Fe and FeSn, at 1.7 and 2.6 times the measured."}, "notes": ["BoltzTraP2 interpolated the bands from 231 irreducible k-points. The sums over the Fermi surface are at 300 K, without spin–orbit coupling. The plasma frequency is Drude's, unscreened. All electrons are taken to have one mean free path λ, which isn't calculated. Correlations that make electrons heavier are left out."], "structure": {"cell": {"a": 3.997, "c": 19.867}, "sites": [["Ag", "1a", 0, 0, 0], ["Ag", "2d", "1/3", "2/3", 0.3287], ["In", "2d", "1/3", "2/3", 0.8349], ["Sb", "1b", 0, 0, 0.5], ["Se", "2c", 0, 0, 0.2462], ["Se", "2d", "1/3", "2/3", 0.0863], ["Se", "2d", "1/3", "2/3", 0.5862]], "relaxed_in": "r²SCAN", "starting_structure": "a calculated one from the Alexandria database"}, "values": {"plasma_frequency_eV": 1.7, "rms_fermi_velocity_1e5_m_per_s": 4.27, "resistivity_times_mean_free_path_1e-16_ohm_m2": 79.1, "lowest_plasma_frequency_eV": 0.87, "highest_plasma_frequency_eV": 2.0, "resistivity_times_mean_free_path_along_best_axis_1e-16_ohm_m2": 56.9, "resistivity_times_mean_free_path_along_worst_axis_1e-16_ohm_m2": 361}, "ground_state": {"method": "r²SCAN", "program": "dft", "energy_above_hull_meV_per_atom": 49, "magnetic_order": "none"}, "notes_on_the_results": {"notes": ["The plasma frequency is 2.00 eV in the ab plane and 0.87 along c, with a root mean square of 1.70. On their own k-mesh, these sums have 0.14 states per eV and atom at the Fermi level.", "The resistivity times λ is 56.9 × 10⁻¹⁶ Ω m² in the ab plane and 361 along c, with a harmonic mean of 79.1."]}, "run_times": {"this_property": ["r²SCAN single point with band energies, 5 runs (12 atoms, 200 k-points): from 12 s (bands at 101 k-points) to 50 s (bands at 320 k-points) on 16 vCPUs (Intel Xeon), summing to 2.3 min.", "BoltzTraP2, band interpolation and Boltzmann transport, 3 runs (12 atoms, 4 bands): from 4 s (38 irreducible k-points) to 4 s (231 irreducible k-points) on 4 vCPUs (AMD EPYC), summing to 12 s.", "Together these used 38 vCPU-minutes."]}}